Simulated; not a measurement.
{"formula": "Co2NiAl9", "space_group": "Immm", "property": "plasma frequency and Fermi velocity", "method": {"name": "r²SCAN", "program": "The DFT code and BoltzTraP2 26.3.1", "known_error": "In our tests on 28 metals, its plasma frequencies missed the measured ones by 13% in the median and were mostly too high, most of all in the magnets Fe and FeSn, at 1.7 and 2.6 times the measured."}, "notes": ["BoltzTraP2 interpolated the bands from 2902 irreducible k-points. The sums over the Fermi surface are at 300 K, without spin–orbit coupling. The plasma frequency is Drude's, unscreened. All electrons are taken to have one mean free path λ, which isn't calculated. Correlations that make electrons heavier are left out.", "The remaining notes are on the crystal's structure and ground state.", "r²SCAN puts the magnetic metals Cr, Fe and Co too low in energy beside many of their compounds, so one that has been made can seem unstable, most of all where that element is among its competing phases."], "values": {"plasma_frequency_eV": 2.83, "rms_fermi_velocity_1e5_m_per_s": 3.95, "resistivity_times_mean_free_path_1e-16_ohm_m2": 26.1, "lowest_plasma_frequency_eV": 2.64, "highest_plasma_frequency_eV": 3.04, "resistivity_times_mean_free_path_along_best_axis_1e-16_ohm_m2": 22.0, "resistivity_times_mean_free_path_along_worst_axis_1e-16_ohm_m2": 29.6}, "structure": {"cell": {"a": 7.47, "b": 11.928, "c": 15.347}, "sites": [["Co", "4e", 0.1862, 0, 0], ["Co", "4i", 0, 0, 0.3018], ["Co", "8n", 0.2046, 0.3316, 0], ["Ni", "8l", 0, 0.3126, 0.2888], ["Al", "2b", 0, 0.5, 0.5], ["Al", "2d", 0.5, 0, 0.5], ["Al", "4g", 0, 0.1674, 0], ["Al", "4i", 0, 0, 0.1355], ["Al", "4j", 0.5, 0, 0.2514], ["Al", "8l", 0, 0.1619, 0.4133], ["Al", "8l", 0, 0.3244, 0.1281], ["Al", "8m", 0.2367, 0, 0.401], ["Al", "16o", 0.1868, 0.1465, 0.2547], ["Al", "16o", 0.2002, 0.3447, 0.4105]], "relaxed_in": "r²SCAN", "starting_structure": "a calculated one from the Materials Project"}, "ground_state": {"method": "r²SCAN", "program": "dft", "energy_above_hull_meV_per_atom": 16, "magnetic_order": "none"}, "notes_on_the_results": {"notes": ["The plasma frequency is 3.04 eV along a, 2.79 along b and 2.64 along c, with a root mean square of 2.83. On their own k-mesh, these sums have 0.28 states per eV and atom at the Fermi level.", "The resistivity times λ is 22.0 × 10⁻¹⁶ Ω m² along a, 28.0 along c and 29.6 along b, with a harmonic mean of 26.1."]}, "run_times": {"this_property": ["r²SCAN single point with band energies, 17 runs (48 atoms, 72 k-points): from 41 s (bands at 30 k-points) to 4.1 min (bands at 499 k-points) on 16 vCPUs (Intel Xeon), summing to 43 min.", "BoltzTraP2, band interpolation and Boltzmann transport, 6 runs (48 atoms, 11 bands): from 3 s (30 irreducible k-points) to 57 s (2,902 irreducible k-points) on 4 vCPUs, summing to 80 s.", "Together these used 12 vCPU-hours."]}}